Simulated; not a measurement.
{"formula": "Sc6AgIn5", "space_group": "Cmmm", "property": "magnetic moments under pressure", "method": {"name": "r²SCAN, from cells of slightly less and more volume with the shape and atoms relaxed, at 0 K", "program": "dft", "known_error": "In our tests of r²SCAN on three strongly magnetic metals, the net moment's fall with pressure was within 12% of the measured one in two of them, but three times too small in YFe₂, and in 29 crystals whose d ln m/d ln V was 1 or more, another meta-GGA found no magnetic order in half, and typically differed by a factor of two in the rest."}, "notes": ["The remaining notes are on the crystal's structure and ground state.", "r²SCAN can give a metal moments that are too large, or that the real one lacks, and can choose the wrong order."], "values": {"log_moment_slope_with_log_volume": 0.7, "hydrostatic_bulk_modulus_GPa": 73.1}, "structure": {"cell": {"a": 4.559, "b": 13.703, "c": 8.407}, "sites": [["Sc", "4k", 0, 0, 0.246], ["Sc", "8n", 0, 0.3339, 0.2474], ["Ag", "2b", 0.5, 0, 0], ["In", "2c", 0.5, 0, 0.5], ["In", "4i", 0, 0.1634, 0], ["In", "4j", 0, 0.1669, 0.5]], "relaxed_in": "r²SCAN", "starting_structure": "a calculated one from the Alexandria database"}, "ground_state": {"method": "r²SCAN", "program": "dft", "energy_above_hull_meV_per_atom": 15, "magnetic_order": "antiferromagnetic"}, "notes_on_the_results": {"notes": ["With 2% less and more volume (steps of 0.02 in ln V), and the shape and atoms relaxed, in the same magnetic order, the pressure changes by +1.53 and −1.40 GPa, which is a bulk modulus of 73.1 GPa. Each 1% of volume changes a by 0.42%, b by 0.43% and c by 0.15%.", "The integral of the spin density's size, which is 0.24 μB per atom, changes by −1.42% when squeezed and by +1.39% when stretched, so d ln m/d ln V is 0.70."]}, "run_times": {"this_property": ["r²SCAN relaxation in a fixed cell, 8 runs (12 atoms, 324 k-points, spin-polarised): from 45 s to 70 s (both of those: 2 steps) on 16 vCPUs, summing to 7.9 min."]}}